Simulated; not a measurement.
{"formula": "Ca3Ir2Ge4", "space_group": "C2/m", "property": "Bader charges", "method": {"name": "r²SCAN, with Bader's analysis of the density", "program": "our DFT code", "known_error": "In our tests on over 100 crystals, our DFT code's and VASP's mean charges of an element differed by 0.01 e in the median, and by about 0.3 e at most, in perchlorates, where our DFT code's match a calculation with all the electrons."}, "notes": ["Sites are numbered by element in the order of the structure's list, and are given only where an element's atoms differ by 0.05 e or more.", "A Bader charge is not an oxidation state: in a salt it's usually smaller, and in an alloy it also counts how the atoms share the space.", "Our own script averages the atoms' charges, and gives any maximum of the density on a bond between two like atoms of a non-metal or metalloid to those atoms.", "Electrons between the atoms, as in an electride, count as an atom's unless the density has a maximum there.", "The values leave out spin–orbit coupling."], "structure": {"cell": {"a": 11.016, "b": 4.316, "c": 8.19, "beta": 107.26}, "sites": [["Ca", "2a", 0, 0, 0], ["Ca", "4i", 0.3867, 0, 0.3053], ["Ir", "4i", 0.3094, 0, 0.6384], ["Ge", "4i", 0.1035, 0, 0.4066], ["Ge", "4i", 0.2783, 0, 0.9201]], "relaxed_in": "r²SCAN", "starting_structure": "a calculated one from the Alexandria database"}, "values": {"mean_charges_e": {"Ca": 1.38, "Ir": -1.2, "Ge": -0.44}, "charges_of_unlike_sites_e": {"Ge1": -0.18, "Ge2": -0.7}, "mean_basin_volumes_Å3": {"Ca": 13.8, "Ir": 25.3, "Ge": 23.5}}, "ground_state": {"method": "r²SCAN", "program": "our DFT code", "energy_above_hull_meV_per_atom": 30, "magnetic_order": "none"}, "run_times": {"this_property": ["Our DFT code, r²SCAN single point with Bader charges (9 atoms, 480 k-points): 12 s on 16 vCPUs (AMD EPYC)."]}}